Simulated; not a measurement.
{"material": "amorphous Ti₅₇Zr₂₃Pb₂₀ oxide", "nominal_atomic_percent": {"O": 64.29, "Pb": 7.14, "Ti": 20.36, "Zr": 8.21}, "how_its_cells_were_made": "The learned potential PET-MAD-S 1.6 cooled 6 melts of about 98 atoms (starting temperature 3400 to 4100 K) at 75 to 89 K/ps, with its pressure corrected to DFT's, to 45% of their starting temperature, and then to 300 K in a few ps. VASP, in r²SCAN+rVV10 without spin, then relaxed each glass's atoms and volume at 0 K. Springs kept the hot anions from pairing. So fast a quench leaves more disorder than a real glass has, and the composition may really crystallise or unmix.", "cell": "Number 6 of 6. One cell's values scatter about the glass's.", "atoms_in_the_cell": {"O": 63, "Pb": 7, "Ti": 20, "Zr": 8}, "structure": {"method": "A learned potential's quench, last relaxed in r²SCAN+rVV10 by our DFT code.", "cubic_cell_side_angstrom": 10.835, "positions_angstrom": {"O": [[6.98, 6.93, 4.0], [4.46, 4.36, 10.24], [0.49, 8.11, 0.74], [6.12, 0.56, 7.37], [1.49, 0.2, 10.23], [7.94, 0.48, 5.15], [5.43, 6.92, 9.56], [10.67, 4.28, 6.67], [10.51, 1.47, 8.98], [1.79, 2.17, 1.57], [9.2, 6.96, 6.69], [3.68, 8.35, 7.27], [10.55, 0.72, 1.3], [3.45, 8.98, 0.11], [8.49, 6.92, 1.36], [4.71, 0.66, 4.15], [6.51, 2.82, 3.61], [1.64, 0.74, 7.37], [1.86, 10.26, 2.09], [2.62, 3.52, 7.28], [2.19, 4.17, 4.7], [8.15, 0.91, 2.45], [8.1, 4.68, 8.12], [1.99, 3.01, 9.63], [9.83, 9.76, 10.09], [2.01, 0.64, 4.36], [10.7, 5.65, 4.45], [8.79, 9.29, 1.56], [3.35, 8.83, 3.92], [10.44, 10.8, 4.0], [0.04, 1.88, 5.93], [5.37, 2.43, 1.28], [8.78, 4.71, 2.61], [0.05, 2.8, 3.34], [8.76, 8.59, 4.25], [4.46, 10.67, 1.79], [1.12, 9.31, 6.41], [9.85, 6.37, 10.13], [10.38, 3.87, 9.13], [9.81, 10.5, 6.99], [8.38, 2.1, 7.15], [6.76, 9.74, 3.15], [1.26, 5.73, 2.33], [1.06, 6.24, 7.65], [6.02, 5.15, 1.5], [4.22, 1.52, 8.88], [7.39, 9.12, 6.91], [10.65, 4.26, 0.92], [5.52, 9.68, 9.36], [2.13, 6.89, 5.47], [7.76, 4.38, 10.63], [6.49, 2.57, 9.54], [5.92, 8.05, 1.3], [7.16, 4.66, 5.53], [1.38, 8.63, 8.98], [5.08, 4.11, 7.52], [7.96, 0.54, 9.11], [6.47, 6.87, 7.02], [4.74, 5.04, 4.1], [9.07, 2.2, 0.12], [7.89, 8.09, 9.61], [6.52, 0.15, 0.43], [3.55, 6.42, 1.17]], "Pb": [[4.43, 7.26, 5.15], [4.19, 3.13, 5.46], [1.51, 6.1, 10.83], [0.92, 7.77, 3.54], [8.91, 2.83, 5.06], [3.18, 4.32, 2.44], [3.88, 10.7, 6.85]], "Ti": [[5.14, 6.47, 0.49], [9.46, 8.13, 0.11], [8.62, 10.47, 3.73], [7.92, 7.76, 5.79], [1.74, 9.56, 0.35], [5.96, 3.63, 0.17], [5.14, 9.57, 0.49], [10.68, 4.51, 2.92], [0.62, 0.23, 5.62], [1.19, 5.26, 5.68], [6.01, 0.74, 9.16], [8.99, 5.21, 0.73], [6.6, 5.03, 7.17], [8.05, 0.25, 7.05], [3.37, 10.48, 3.35], [3.67, 3.25, 8.84], [1.94, 7.93, 7.28], [7.48, 8.15, 2.65], [6.47, 8.13, 8.62], [0.84, 1.11, 2.67]], "Zr": [[8.63, 0.25, 0.4], [0.79, 2.72, 7.7], [6.67, 4.78, 3.52], [6.07, 1.04, 2.64], [8.54, 2.77, 9.07], [0.41, 2.31, 0.0], [9.99, 5.67, 8.11], [0.37, 10.33, 8.53]]}}, "density": {"method": "The volume that VASP's r²SCAN+rVV10 gave after the learned potential's quench.", "known_error": "It was 4% from the measured density (root mean square) in 45 oxide glasses and dense films.", "g_per_cm3": 5.41}, "thermal_conductivity": {"method": "Calculated by the harmonic theory of Allen and Feldman, in r²SCAN+rVV10 without spin, by our plane-wave PAW DFT code. That relaxed the cell's atoms again at its volume, to 0.003 eV/Å, and found its force constants by perturbation theory, at 500 eV and Γ. They were interpolated to 4×4×4 wavevectors, with the long-ranged forces of the Born charges. A mode's diffusivity sums its couplings to the others by the heat flux, and we gave that sum's delta function a Gaussian's standard deviation of 1.1 meV, which is four spacings of the lower half of the modes. The modes have Bose–Einstein statistics, and the structure is frozen at every temperature. Anharmonicity, the long free paths of sound waves, any electrons' heat and a film's interfaces are left out.", "known_error": "It usually reads low, and it failed its check on films. For about 55 bulk oxide glasses at room temperature, it gave a median 0.8 of the measured value, and 0.65 to 1.1 for eight in ten. About a quarter of those were measured as diffusivities, which we multiplied by our own heat capacities. For 19 oxide and nitride films the median was 0.8 too, but that range was 0.5 to 1.6, and it predicted the changes between one laboratory's films no better than assuming none. In–Zn and In–Ga–Zn oxides read 0.45 to 0.75, and no oxide of Hf or Zr could be checked. Other temperatures are nearly unchecked, and the cold values can be much lower still, as Si₃N₄'s was at 100 K.", "at_300_k_w_per_m_k": 0.872, "along_x_y_and_z_at_300_k_w_per_m_k": [0.798, 0.948, 0.87], "by_temperature_w_per_m_k": {"100 K": 0.393, "150 K": 0.574, "200 K": 0.708, "250 K": 0.804, "300 K": 0.872, "400 K": 0.958, "500 K": 1.01, "600 K": 1.04}}, "dielectric_response": {"method": "Perturbation theory in r²SCAN+rVV10 by our DFT code, on a shifted 2×2×2 mesh, with the ions' part from the harmonic modes at Γ. One soft mode can dominate that part in a cell.", "known_error": "These weren't themselves checked against measurements. In 356 oxide cells both constants were a median 2% above those of a method in VASP, whose static constant erred by about 25% against measured oxides. That one was 1.6 to 1.8 times too high for five of nine films with much La or Zr, and only 0.4 to 0.6 of the four highest measured constants, those of Nb₂O₅, SrTa₂O₆, LaLuO₃ and a bismuth borate.", "electronic_dielectric_constant": 5.16, "static_dielectric_constant": 27.3, "mean_born_charges_e": {"O": -2.63, "Pb": 3.28, "Ti": 4.93, "Zr": 5.48}}, "run_times": ["r²SCAN+rVV10 relaxation, perturbation theory with a field and Allen–Feldman sums in our DFT code (98 atoms): 635 s on 16 vCPUs (AMD EPYC)."]}